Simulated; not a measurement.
{"formula": "Cm2O2(SO4)", "space_group": "C2/c", "property": "band gap", "method": {"name": "HSE06, without phonons or spin–orbit coupling, but for the values that name the coupling", "program": "dft", "known_error": "We have no test on such magnets, and in our tests on four magnetic dioxides of actinides HSE06 missed the measured gap by 0.3 eV on average."}, "notes": ["That is with the moments along c, and is only an estimate, since a magnet's band edges may be other states in the two methods.", "Coordinates of k are in the reciprocal axes of the conventional cell.", "The remaining notes are on the crystal's structure and ground state.", "Rough estimates, from structures that learned potentials relaxed, put some other structures of this formula higher, and DFT didn't calculate them.", "Nearly all the compounds of Cm from which the hull is built are copies of like elements' compounds, so a missing competing phase is likelier than usual.", "r²SCAN can choose the wrong magnetic order, or give one to a crystal that really has none."], "structure": {"cell": {"a": 13.965, "b": 4.213, "c": 8.183, "beta": 107.29}, "sites": [["Cm", "8f", 0.1684, 0.007, 0.0839], ["S", "4e", 0, 0.4434, 0.25], ["O", "8f", 0.0011, 0.2357, 0.3976], ["O", "8f", 0.0914, 0.3606, 0.7946], ["O", "8f", 0.2464, 0.485, 0.6231]], "relaxed_in": "r²SCAN", "starting_structure": "a guess, made by putting other elements into another crystal's structure, with its cell estimated from like compounds, by learned potentials and a fit to DFT's volumes"}, "values": {"band_gap_eV": 5.94, "gap_type": "indirect", "valence_top_at": "zone-boundary point k = (0.5, 0.5, 0)", "conduction_bottom_at": "Γ", "least_direct_gap_eV": 6.12, "least_direct_gap_at": "Γ", "band_gap_with_spin_orbit_eV": 5.33}, "ground_state": {"method": "r²SCAN", "program": "dft", "energy_above_hull_meV_per_atom": 0, "band_gap_eV": 4.0, "band_gap_with_spin_orbit_eV": 3.39, "magnetic_order": "antiferromagnetic"}, "notes_on_the_results": {"notes": ["The gap with spin–orbit coupling is HSE06's, less the 0.61 eV that the coupling takes from the gap in r²SCAN on this structure."]}, "run_times": {"this_property": ["HSE06 single point with band energies (18 atoms, 30 k-points, bands at 5 k-points, spin-polarised): 2.1 min on 16 vCPUs (AMD EPYC)."]}}